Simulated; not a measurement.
{"formula": "TlBiTe2", "space_group": "R-3m", "property": "point defect", "of": {"defect": "Te on Bi's site"}, "method": {"name": "HSE06 supercell at one k-point, with the atoms held where r²SCAN+rVV10 left them after a search in PBEsol, and corrected for its size", "program": "VASP 6.6.1, with our DFT code for the band gap and the permittivities, and pydefect 0.10.1 for the correction"}, "notes": ["Charges from +1 to −1 were calculated, in a supercell of 48 atoms whose images lie 12.2 Å apart. There, at one mean-value k-point, away from Γ, VASP relaxed eleven defect structures with PBEsol, and then, with r²SCAN+rVV10, the best at each charge that the defect held. A relaxation stops, often at its first step in the second functional, once it is predicted to gain under 4 meV more in the first or 8 meV in the second, and that gain is counted. One that runs out of steps may have up to 50 meV left. The size correction (after Kumagai and Oba) uses a static permittivity of 65 to 114 by axis.", "Only the nearest neighbours are listed, so longer bonds may be left out.", "The remaining notes are on the crystal's structure and ground state.", "Without spin–orbit coupling, the gap in r²SCAN+rVV10 of a compound of Pb, Bi or Po can be far wider than the real one, as it is in PbTe and Bi₂Te₃.", "With spin–orbit coupling a gap in r²SCAN+rVV10 is usually too narrow, so it needn't be nearer the real one than the gap without."], "caution": "Some of these results are doubtful; see the notes after them.", "structure": {"cell": {"a": 4.522, "c": 23.504}, "sites": [["Tl", "3a", 0, 0, 0], ["Bi", "3b", 0, 0, 0.5], ["Te", "6c", 0, 0, 0.242]], "relaxed_in": "r²SCAN+rVV10", "starting_structure": "a calculated one from the Materials Project"}, "values": {"host_band_gap_eV": 0.67, "stable_charges": [1, -1], "further_charges_may_be_stable": true, "transition_levels": [{"charges": "+1/-1", "above_valence_band_eV": 0.58, "below_conduction_band_eV": 0.08}]}, "ground_state": {"method": "r²SCAN+rVV10", "program": "our DFT code", "energy_above_hull_meV_per_atom": 0, "magnetic_order": "none"}, "notes_on_the_results": {"notes": ["VASP then ran HSE06 on three of the defect's structures and on the perfect cell, with the atoms held. Those are the states that were stable in r²SCAN or might become so, and the hybrid hasn't tested any other charge. The valence-band top is the perfect cell's highest level, moved by r²SCAN's step from its k-point to the true top, and the gap of 0.7 eV is HSE06's by our DFT code. Spin–orbit coupling is left out, and may narrow that gap by up to about 1 eV.", "As the Fermi level rises through the gap, the defect's charge goes from +1 to −1. (+1/−1) lies 0.58 eV above the valence-band top and 0.08 eV below the conduction-band bottom. It takes more than one electron at once, but there the charge 0 lies 0.07 eV higher, so near that a negative U isn't shown.", "Counting from the valence-band top, the study from r²SCAN+rVV10's energies, in the same gap, has (+1/−1) at 0.56 eV.", "At a charge of +1, it has 6 Te at 3.04 to 3.09 Å, where Bi had 6 Te at 3.15 Å. At a charge of −1, it has 6 Te at 2.98 to 3.63 Å, where Bi had 6 Te at 3.15 Å.", "The level (+1/−1) lies so near the conduction-band bottom that the charge −1 may not be stable."], "on_the_method": {"known_error": "This sort of defect wasn't checked systematically, but donors' levels deeper than 0.1 eV were 0.3 eV from measured ones on average, and anion vacancies' 0.5 eV."}}, "run_times": {"this_property": ["Our DFT code, r²SCAN single point, 2 runs (4 atoms): 7 s (64 k-points) and 10 s (256 k-points) on 4 vCPUs (AMD EPYC).", "Our DFT code, r²SCAN single point with band energies, 3 runs (4 atoms, 196 k-points): from 5 s (bands at 11 k-points) to 15 s (bands at 98 k-points) on 4 vCPUs (AMD EPYC), summing to 27 s.", "Our DFT code, HSE06 single point with band energies (4 atoms, 108 k-points, bands at 2 k-points): 33 s on 16 vCPUs (AMD EPYC).", "Our DFT code, r²SCAN single point with band energies (4 atoms, 196 k-points, bands at 4 k-points): 8 s on 4 vCPUs (Intel Xeon 6975P-C).", "Our DFT code, r²SCAN DFPT Γ-point phonons, permittivity and Born charges with their ground state (4 atoms, 256 k-points, further k-points of its own for the field's response): 3.3 min on 4 vCPUs (Intel Xeon Platinum 8175M).", "pydefect, finite-size charge corrections, 12 runs: 2 to 4 s each on 4 vCPUs, summing to 34 s.", "Its runs, timed or not, include those on the perfect crystal, and the semilocal search for the defect's structures."]}}